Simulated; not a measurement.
{"material": "amorphous Ni₅₀B₃₀W₂₀", "nominal_atomic_percent": {"B": 30.0, "Ni": 50.0, "W": 20.0}, "how_its_cells_were_made": "The learned potential PET-MAD-S 1.6 cooled 6 melts of about 100 atoms (starting temperature 3800 to 4200 K) at 100 to 120 K/ps, with its pressure corrected to DFT's, to 45% of their starting temperature, and then to 300 K in a few ps. VASP, in r²SCAN at one k-point, without spin, then relaxed each glass's atoms and volume at 0 K. So fast a quench leaves more disorder than a real glass has, and the composition may really crystallise or unmix.", "cell": "Number 1 of 6. One cell's values scatter about the glass's.", "atoms_in_the_cell": {"B": 30, "Ni": 50, "W": 20}, "structure": {"method": "A learned potential's quench, relaxed in r²SCAN by VASP.", "cubic_cell_side_angstrom": 10.051, "positions_angstrom": {"B": [[9.57, 2.37, 8.74], [8.97, 1.66, 0.27], [9.52, 2.86, 5.37], [4.35, 8.86, 2.41], [0.87, 5.69, 4.57], [5.57, 3.56, 4.57], [7.91, 7.67, 4.92], [0.41, 9.51, 8.0], [0.5, 2.57, 0.4], [5.89, 6.02, 2.23], [4.77, 1.34, 7.02], [7.02, 9.46, 8.98], [8.71, 7.81, 1.42], [1.54, 9.41, 0.58], [3.15, 5.46, 6.76], [4.93, 7.32, 1.58], [8.09, 0.85, 2.82], [3.8, 7.03, 5.4], [0.21, 5.37, 8.39], [5.8, 1.18, 0.36], [3.87, 4.52, 9.82], [9.5, 10.0, 6.52], [0.89, 8.63, 3.66], [6.39, 6.22, 8.9], [1.56, 1.49, 2.93], [2.26, 2.48, 9.66], [8.15, 4.09, 2.47], [3.31, 1.59, 2.59], [6.92, 4.37, 8.63], [1.76, 6.44, 1.1]], "Ni": [[9.22, 4.51, 4.34], [5.43, 9.15, 0.76], [5.45, 1.44, 5.15], [6.04, 4.07, 2.63], [4.06, 7.23, 7.28], [4.99, 5.34, 5.6], [4.81, 5.04, 8.09], [4.49, 6.97, 3.6], [2.09, 2.99, 1.74], [2.95, 1.28, 7.86], [4.51, 2.97, 1.2], [9.65, 2.68, 2.4], [8.36, 6.26, 8.59], [3.89, 3.31, 3.51], [3.04, 8.0, 1.0], [0.97, 0.91, 9.34], [4.9, 9.34, 4.25], [5.93, 7.66, 5.59], [9.36, 6.82, 3.54], [4.93, 0.04, 8.75], [0.22, 0.57, 1.56], [7.76, 0.05, 0.81], [1.22, 4.67, 6.58], [7.96, 5.9, 1.67], [2.73, 8.54, 4.68], [6.86, 5.76, 6.92], [9.0, 9.14, 2.94], [1.79, 6.94, 6.11], [7.35, 2.34, 1.45], [6.0, 4.84, 0.3], [2.32, 9.71, 2.66], [4.71, 6.91, 9.7], [0.66, 8.08, 1.73], [9.79, 8.5, 5.24], [1.58, 9.64, 6.4], [0.39, 7.5, 7.95], [8.16, 8.48, 7.01], [9.7, 8.82, 9.82], [6.09, 8.01, 8.02], [7.3, 2.24, 9.03], [2.67, 3.78, 8.23], [6.55, 0.4, 7.17], [4.16, 9.51, 6.53], [2.87, 5.28, 4.59], [8.34, 1.6, 6.35], [8.76, 0.44, 8.42], [10.01, 6.41, 0.17], [1.93, 6.89, 3.21], [7.27, 7.74, 0.05], [1.34, 4.4, 0.04]], "W": [[2.58, 8.86, 8.59], [6.74, 8.04, 2.81], [1.42, 3.31, 4.27], [7.38, 9.85, 4.81], [3.62, 5.38, 1.73], [5.48, 1.02, 2.61], [0.82, 2.0, 6.88], [7.6, 2.57, 4.14], [3.6, 3.27, 6.06], [2.98, 1.02, 4.84], [2.39, 6.24, 8.91], [7.03, 5.68, 4.26], [3.35, 0.72, 0.52], [6.26, 3.22, 6.71], [8.82, 3.91, 7.32], [0.04, 0.88, 4.41], [4.82, 2.62, 8.9], [0.49, 5.04, 2.29], [8.81, 4.05, 0.06], [9.24, 6.26, 6.16]]}}, "density": {"method": "The volume that VASP's r²SCAN gave after the learned potential's quench.", "known_error": "Against 31 measured amorphous metals it was 3% high on average, and its root-mean-square error in a change was 9%.", "g_per_cm3": 11.3}, "resistivity": {"method": "Calculated by the Kubo–Greenwood formula, in r²SCAN without spin, by our plane-wave PAW DFT code, at 500 eV on a shifted 3×3×3 mesh. The formula's delta function is broadened to a half-width of 0.1 eV at 1/e of its height. The conductivity is averaged over the axes. The structure is VASP's relaxed one, with no thermal motion, so the temperature enters only by the Fermi function. Spin–orbit coupling, localisation beyond the cell, and a real sample's impurities, voids and surfaces are left out.", "known_error": "It narrowly missed our bar on 93 measured amorphous metals with under 40% of Mn, Fe and Co. It was about 10% low on average, and the root-mean-square error of the logarithm was 26% (32% among films), against 53% for one constant. By a split made afterwards, the 71 that are based on transition metals give 21% against 28%, with 83% of clearly different pairs in the right order, where our bar is 85%. All ten that measure over 300 µΩ cm came out at 0.4 to 0.7 of that. Only one of the 93 held nitrogen, and none was a boride or phosphide of an early transition metal.", "cautions": ["Some of these results are doubtful; see the notes after them."], "at_300_k_microohm_cm": 175.0, "at_other_broadenings_microohm_cm": {"0.05 eV": 196.0, "0.2 eV": 168.0, "0.4 eV": 160.0}, "notes_on_the_results": {"cautions": ["In this cell, the program found no broadening at which the conductivity is level at 300 K.", "Among the checked alloys that were calculated at 100 to 200 µΩ cm, one constant did as well as this method (22%), so a small difference from another such alloy may not be real."]}}, "density_of_states": {"method": "Our sums over the same levels, in r²SCAN without spin, by our plane-wave PAW DFT code, each broadened by exp(−x²/s²) with s = 0.15 eV, and counting both spins.", "known_error": "It wasn't checked against measurements. A measured Sommerfeld coefficient is larger than the bare one, by the electrons' coupling to vibrations and spins.", "at_the_fermi_level_per_ev_and_atom": 0.6}, "run_times": ["r²SCAN ground state and Kubo–Greenwood sums in our DFT code (100 atoms): 116 s on 16 vCPUs (AMD EPYC)."]}